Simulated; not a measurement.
{"formula": "Y5Tc2O12", "space_group": "C2/m", "property": "altermagnetism and spin splitting", "method": {"name": "r²SCAN", "program": "dft", "known_error": "Its classing of a given order agreed with a second analysis for all 137 antiferromagnets in our tests, so it is as sure as the calculated order and structure."}, "notes": ["In the calculated order, spins are opposed in all of the Tc–Tc pairs at 2.51 Å and in none at 3.16 Å. The real crystal's pattern can be another.", "The remaining notes are on the crystal's structure and ground state.", "r²SCAN can choose the wrong magnetic order, or give one to a crystal that really has none."], "caution": "The crystal's structure or ground state is in some doubt; see the notes after the results.", "values": {"is_altermagnet": false, "largest_spin_moment_within_a_sphere_μB": 0.9}, "structure": {"cell": {"a": 12.355, "b": 5.666, "c": 7.435, "beta": 107.78}, "sites": [["Y", "2a", 0, 0, 0], ["Y", "4i", 0.304, 0, 0.1417], ["Y", "4i", 0.3133, 0, 0.6728], ["Tc", "4h", 0, 0.2212, 0.5], ["O", "4i", 0.0004, 0, 0.2984], ["O", "4i", 0.4989, 0, 0.3227], ["O", "8j", 0.1539, 0.2516, 0.0744], ["O", "8j", 0.164, 0.2521, 0.583]], "relaxed_in": "r²SCAN", "starting_structure": "a calculated one from the Open Quantum Materials Database"}, "ground_state": {"method": "r²SCAN", "program": "dft", "energy_above_hull_meV_per_atom": 0, "magnetic_order": "antiferromagnetic"}, "notes_on_the_results": {"notes": ["It isn't an altermagnet, since a translation takes one spin's atoms to the other's, which makes the two spins' bands the same at every k-point. None of the orders that were searched is one.", "The remaining notes are on the crystal's structure and ground state.", "Without a U, the gap in r²SCAN of a compound with moments on an open d shell can be several times too narrow."]}}